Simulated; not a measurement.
{"property": "hyperfine couplings of a paramagnetic defect, as ESR and ENDOR would see them", "host": "β-Si₃N₄", "formula": "Si3N4", "defect": "a vacancy of Si next to an interstitial O", "symbol": "v_Si–O_i", "charge": -3, "spin_S": "1/2", "method": "Every coupling is calculated by DFT, and not measured, in the plane-wave PAW program VASP 6.6.1 (a patched build), with the tensors as in Szász, Hornos, Marsman and Gali (Phys. Rev. B 88, 075202). Each is under its method's name: the screened hybrid HSE06; DD-PBE0, an unscreened hybrid with a share of 1/ε∞ = 0.248 of exact exchange (with ε∞ from r²SCAN in our DFT code); the meta-GGA r²SCAN; or the GGA PBEsol. With less exact exchange a trapped carrier tends to spread further. The cell has 168 sites, on r²SCAN's lattice from our DFT code, with the Γ point alone, a cutoff of 400 eV and the PAW files N, O and Si_GW. The starting structure and the spin came from an earlier search over sites, shapes and spins, in r²SCAN and HSE06 in our DFT code. HSE06 relaxed it at that spin, aiming at forces under 0.05 eV/Å. Each method was then made self-consistent at that one structure and spin, from HSE06's orbitals. The contact term includes VASP's perturbative term for the core's polarisation at N and O, which VASP finds with a GGA's potential in every method. It leaves out the frozen core's polarisation at Si. The calculation is scalar-relativistic, with no spin–orbit coupling, and so has no g shift and no orbital term. It has no vibrations either. Nuclear spins, moments and abundances are from EasySpin's table, after Stone (IAEA INDC(NDS)-0658 and 0650).", "lab_check": "For nuclei other than transition-metal guests' own, the method passed its check against 73 measured couplings of 45 centres: HSE06's median error in a coupling's size was 7%, with 65 within 30%. DD-PBE0's was 7%, r²SCAN's 10% and PBEsol's 19%. HSE06's median error in 16 measured quadrupole couplings' sizes was 8%, and 58 of 71 centres had the point group of their source's model. Signs weren't checked, and many of the measured values were read from abstracts or from others' tables. Another 8 measured centres have no finished calculation.", "known_error": "In tests in HSE06 on a few centres, the largest coupling of the atom with the most spin changed by up to 7% in a cell twice as large (5 centres, in SiC, AlN, Si₃N₄ and HfO₂), by up to 3% with a higher cutoff and finer grids (9 centres), and by under 1% when relaxed further (10). In the first two of those tests, weaker couplings changed by up to 11% and 6%. All of those were at the Γ point. For five more centres in smaller cells of InGaZnO₄, In₂O₃ and ZnO, three of them at a mean-value point, the higher cutoff and finer grids changed none by over 4%. In narrower gaps the spin reaches further, and the errors are larger: for Se⁺ in Si, in PBEsol, 512 sites on a mesh changed the nearest Si's coupling by about 20%, and a weaker one by over a factor of two. Each PAW file was tested on a few small radicals or free ions, against all-electron X2C in PySCF in the same functional, with the coupling's operator by our own code. Each isotope below has VASP's error in a for the worst test with s-like spin, and for the worst with pure p or d spin, whose a comes from polarisation alone, where there was such a test. Those errors are percentages of the all-electron HSE06 value, and a positive one lies on the side away from zero. With p or d spin, much of r²SCAN's and PBEsol's difference from HSE06 in a is this error in the core's treatment, so b and the atoms' spins compare the functionals more fairly. The field gradients weren't tested in that way. Quadrupole couplings of B, Zn, Ga, Ge and In may be somewhat off. Searching 61 defects again, with three times the random moves, found a lower state at 7 of their 183 stable charges (4%).", "definitions": "Couplings are for H = S·A·I, with the state's whole spin S, and include the sign of the isotope's magnetic moment. The isotropic part a is the contact term. The axial part b is half of the dipolar principal value of largest size, so an axial tensor has a + 2b along its axis and a − b across it. At g = 2, 28.0 MHz splits a line by 1 mT. Vzz is the electric field gradient's principal value of largest size, and η is |Vxx − Vyy|/|Vzz|. In the methods other than HSE06, b and Vzz are from the principal values whose axes lie nearest to HSE06's. An atom's spin is the net spin, in electrons, of all the space that is nearer to it than to any other atom, so a vacancy's is shared among its neighbours. The parts by angular momentum are those within its PAW sphere, which misses much of a diffuse orbital and can take in some of a neighbour's. Places are in Å from the defect's middle. They and the axes are in the Cartesian frame of the primitive cell below. A small v is a vacancy.", "structure_in_HSE06": {"in_words": "One O lies between the sites, with 1 N at 1.33 Å. A 4-fold site of Si is empty, 1.91 Å from the O.", "atoms_as_element_x_y_z_spin": ["O 0.63 0.72 0.00 0.61", "N -0.62 1.16 0.00 0.27", "N -2.34 -1.41 -0.01 0.02", "N 0.21 -1.41 1.63 0.01", "N 0.21 -1.41 -1.64 0.01"]}, "spin_on_all_atoms_by_element": {"HSE06": {"N": 0.36, "O": 0.61, "Si": 0.04}, "DD-PBE0": {"N": 0.36, "O": 0.61, "Si": 0.04}, "r²SCAN": {"N": 0.39, "O": 0.57, "Si": 0.04}, "PBEsol": {"N": 0.44, "O": 0.51, "Si": 0.06}}, "isotopes": {"¹⁷O": {"I": "5/2", "γ/2π_MHz/T": -5.774, "Q_barn": -0.0256, "natural_abundance_percent": 0.038, "tests_on_radicals": {"with s-like spin": {"all_electron_a_in_HSE06_MHz": -275, "VASP's_error_percent": {"HSE06": 3, "r²SCAN": 15, "PBEsol": 6}}, "with pure p spin": {"all_electron_a_in_HSE06_MHz": -58.8, "VASP's_error_percent": {"HSE06": 5, "r²SCAN": 69, "PBEsol": 19}}, "VASP's_error_in_b_in_HSE06_percent": 2}}, "¹⁴N": {"I": "1", "γ/2π_MHz/T": 3.078, "Q_barn": 0.02044, "natural_abundance_percent": 99.632, "tests_on_radicals": {"with s-like spin": {"all_electron_a_in_HSE06_MHz": 127, "VASP's_error_percent": {"HSE06": 2, "r²SCAN": 13, "PBEsol": 5}}, "with pure p spin": {"all_electron_a_in_HSE06_MHz": 26.2, "VASP's_error_percent": {"HSE06": 6, "r²SCAN": 67, "PBEsol": 22}}, "VASP's_error_in_b_in_HSE06_percent": 3}}, "²⁹Si": {"I": "1/2", "γ/2π_MHz/T": -8.465, "natural_abundance_percent": 4.6832, "tests_on_radicals": {"with s-like spin": {"all_electron_a_in_HSE06_MHz": -416, "VASP's_error_percent": {"HSE06": 1, "r²SCAN": -5, "PBEsol": 2}}, "with pure p spin": {"all_electron_a_in_HSE06_MHz": -145, "VASP's_error_percent": {"HSE06": 3, "r²SCAN": -15, "PBEsol": 8}}, "VASP's_error_in_b_in_HSE06_percent": -1}}}, "about_the_shells": "No symmetry was imposed on the runs. The approximate point group has those of the crystal's operations that keep the nearby atoms within 0.07 Å (0.2 Å in a flexible network, if its bonds match), and the main spins and their couplings within 15%, in HSE06 or on a mesh if one was run. Spins and tensors are averaged over it, since the supercell and its k-point often have less symmetry than the defect. Where they split like nuclei by more than that, the group found is too low. A shell is the nuclei of one element that lie about as far from the defect's middle and whose principal values match within about 5% of the largest, by symmetry or by chance. Its values are their mean, and its place, neighbours and axis are those of one of them. Only the defect's own atoms, those with the most spin and the most strongly coupled are given, and none that lies nearly as close to the defect's image in the next cell. The values are for one frozen structure, whose spin can be gathered on fewer atoms than ESR finds. A real centre that hops or tunnels between like distortions shows their average, and one on another of the host's sites may differ.", "approximate_point_group": "Cs", "shells": [{"nucleus": "¹⁷O", "count": 1, "role": "the defect's own and the one with the most spin in HSE06", "place_Å": "0.63 0.72 0.00", "neighbours": "1 N at 1.33 Å", "spin_on_each_atom": {"HSE06": 0.606, "DD-PBE0": 0.606, "r²SCAN": 0.568, "PBEsol": 0.507}, "spin_in_its_sphere_in_HSE06": {"s": 0.011, "p": 0.51}, "isotropic_a_MHz": {"HSE06": -54.6, "DD-PBE0": -53.9, "r²SCAN": -84.1, "PBEsol": -30.2}, "core's_part_of_a_in_HSE06_MHz": 86.8, "axial_b_MHz": {"HSE06": -104, "DD-PBE0": -104, "r²SCAN": -98.0, "PBEsol": -84.6}, "principal_values_in_HSE06_MHz": [-262, 50.4, 47.6], "axis_of_b_in_HSE06": "0.33 0.94 0.00", "quadrupole_coupling_eQVzz/h_MHz": {"HSE06": 15.8, "DD-PBE0": 15.8, "r²SCAN": 15.2, "PBEsol": 13.9}, "η_in_HSE06": 0.45}, {"nucleus": "¹⁴N", "count": 1, "place_Å": "-0.62 1.16 0.00", "from_the_nearest_atom_with_the_most_spin_Å": 1.33, "neighbours": "1 O at 1.33 Å and 2 Si at 1.75 Å", "spin_on_each_atom": {"HSE06": 0.275, "DD-PBE0": 0.275, "r²SCAN": 0.269, "PBEsol": 0.264}, "spin_in_its_sphere_in_HSE06": {"s": 0.01, "p": 0.168}, "isotropic_a_MHz": {"HSE06": 22.4, "DD-PBE0": 22.2, "r²SCAN": 27.5, "PBEsol": 17.3}, "core's_part_of_a_in_HSE06_MHz": -13.6, "axial_b_MHz": {"HSE06": 14.7, "DD-PBE0": 14.7, "r²SCAN": 14.4, "PBEsol": 13.4}, "principal_values_in_HSE06_MHz": [51.8, 7.67, 7.62], "axis_of_b_in_HSE06": "0.48 0.88 0.00", "quadrupole_coupling_eQVzz/h_MHz": {"HSE06": 4.09, "DD-PBE0": 4.09, "r²SCAN": 4.18, "PBEsol": 3.77}, "η_in_HSE06": 0.15}, {"nucleus": "²⁹Si", "count": 2, "place_Å": "-0.83 1.99 1.52", "from_the_nearest_atom_with_the_most_spin_Å": 2.47, "neighbours": "4 N at 1.72 to 1.75 Å", "spin_on_each_atom": {"HSE06": 0.015, "DD-PBE0": 0.015, "r²SCAN": 0.014, "PBEsol": 0.017}, "spin_in_its_sphere_in_HSE06": {"p": 0.003, "d": 0.005}, "isotropic_a_MHz": {"HSE06": -2.32, "DD-PBE0": -2.46, "r²SCAN": -0.36, "PBEsol": -2.85}, "axial_b_MHz": {"HSE06": -2.78, "DD-PBE0": -2.79, "r²SCAN": -2.75, "PBEsol": -2.71}, "principal_values_in_HSE06_MHz": [-7.88, 1.28, -0.34], "axis_of_b_in_HSE06": "-0.41 -0.06 0.91"}, {"nucleus": "¹⁴N", "count": 1, "place_Å": "-2.34 -1.41 -0.01", "from_the_nearest_atom_with_the_most_spin_Å": 3.65, "neighbours": "2 Si at 1.61 to 1.62 Å", "spin_on_each_atom": {"HSE06": 0.017, "DD-PBE0": 0.017, "r²SCAN": 0.032, "PBEsol": 0.051}, "spin_in_its_sphere_in_HSE06": {"s": 0.002, "p": 0.011}, "isotropic_a_MHz": {"HSE06": 5.72, "DD-PBE0": 5.7, "r²SCAN": 9.56, "PBEsol": 11.9}, "core's_part_of_a_in_HSE06_MHz": -0.71, "axial_b_MHz": {"HSE06": 0.9, "DD-PBE0": 0.89, "r²SCAN": 1.57, "PBEsol": 2.34}, "principal_values_in_HSE06_MHz": [7.51, 4.83, 4.81], "axis_of_b_in_HSE06": "0.81 0.59 0.00", "quadrupole_coupling_eQVzz/h_MHz": {"HSE06": 1.16, "DD-PBE0": 1.17, "r²SCAN": 1.07, "PBEsol": 0.93}, "η_in_HSE06": 0.11}, {"nucleus": "¹⁴N", "count": 2, "place_Å": "0.21 -1.41 -1.64", "from_the_nearest_atom_with_the_most_spin_Å": 2.71, "neighbours": "2 Si at 1.61 to 1.62 Å", "spin_on_each_atom": {"HSE06": 0.014, "DD-PBE0": 0.013, "r²SCAN": 0.023, "PBEsol": 0.03}, "spin_in_its_sphere_in_HSE06": {"s": 0.001, "p": 0.01}, "isotropic_a_MHz": {"HSE06": 1.92, "DD-PBE0": 1.91, "r²SCAN": 3.06, "PBEsol": 2.88}, "core's_part_of_a_in_HSE06_MHz": -0.69, "axial_b_MHz": {"HSE06": 0.94, "DD-PBE0": 0.93, "r²SCAN": 1.36, "PBEsol": 1.59}, "principal_values_in_HSE06_MHz": [3.8, 0.99, 0.97], "axis_of_b_in_HSE06": "0.07 0.70 0.71", "quadrupole_coupling_eQVzz/h_MHz": {"HSE06": 1.05, "DD-PBE0": 1.06, "r²SCAN": 0.97, "PBEsol": 0.86}, "η_in_HSE06": 0.49}, {"nucleus": "²⁹Si", "count": 1, "place_Å": "-2.40 -3.03 0.00", "from_the_nearest_atom_with_the_most_spin_Å": 4.82, "neighbours": "4 N at 1.62 to 1.79 Å", "spin_on_each_atom": {"HSE06": 0.001, "DD-PBE0": 0.001, "r²SCAN": 0.002, "PBEsol": 0.003}, "isotropic_a_MHz": {"HSE06": -2.37, "DD-PBE0": -2.37, "r²SCAN": -3.19, "PBEsol": -4.14}, "axial_b_MHz": {"HSE06": -0.28, "DD-PBE0": -0.28, "r²SCAN": -0.46, "PBEsol": -0.61}, "principal_values_in_HSE06_MHz": [-2.93, -2.23, -1.94], "axis_of_b_in_HSE06": "-0.30 0.95 0.00"}, {"nucleus": "²⁹Si", "count": 2, "place_Å": "1.37 3.49 2.92", "from_the_nearest_atom_with_the_most_spin_Å": 4.1, "neighbours": "4 N at 1.72 to 1.74 Å", "spin_on_each_atom": {"HSE06": 0.001, "DD-PBE0": 0.001, "r²SCAN": 0.001, "PBEsol": 0.001}, "isotropic_a_MHz": {"HSE06": -1.06, "DD-PBE0": -1.06, "r²SCAN": -1.64, "PBEsol": -2.26}, "axial_b_MHz": {"HSE06": -0.39, "DD-PBE0": -0.39, "r²SCAN": -0.41, "PBEsol": -0.42}, "principal_values_in_HSE06_MHz": [-1.83, -0.79, -0.55], "axis_of_b_in_HSE06": "0.10 0.59 0.80"}, {"nucleus": "²⁹Si", "count": 1, "place_Å": "1.35 3.48 0.00", "from_the_nearest_atom_with_the_most_spin_Å": 2.86, "neighbours": "4 N at 1.73 to 1.75 Å", "spin_on_each_atom": {"HSE06": 0.001, "DD-PBE0": 0.001, "r²SCAN": 0.001, "PBEsol": 0.003}, "isotropic_a_MHz": {"HSE06": 0.88, "DD-PBE0": 0.88, "r²SCAN": 0.26, "PBEsol": 0.58}, "axial_b_MHz": {"HSE06": -0.67, "DD-PBE0": -0.67, "r²SCAN": -0.65, "PBEsol": -0.66}, "principal_values_in_HSE06_MHz": [1.67, 1.43, -0.46], "axis_of_b_in_HSE06": "0.51 0.86 0.00"}], "agreement_between_methods": {"about": "Each is against HSE06. The overlap is 1 − Σ|s − s′|/Σ(|s| + |s′|) over all atoms, and is 1 where their spins are the same. The counts and the mean are over the shells above that have a principal value of 5 MHz or more in HSE06, and the mean is of the changes' sizes, in the principal value whose axis lies nearest to that of HSE06's largest. DD-PBE0 has nearly HSE06's share of exact exchange in this host, so their agreement is little test.", "DD-PBE0": {"overlap_of_the_atoms'_spins": 1.0, "shells_with_the_same_sign_of_a": "4 of 4", "same_strongest_shell": true, "mean_change_in_the_largest_principal_value_percent": 1}, "r²SCAN": {"overlap_of_the_atoms'_spins": 0.95, "shells_with_the_same_sign_of_a": "4 of 4", "same_strongest_shell": true, "mean_change_in_the_largest_principal_value_percent": 28}, "PBEsol": {"overlap_of_the_atoms'_spins": 0.89, "shells_with_the_same_sign_of_a": "4 of 4", "same_strongest_shell": true, "mean_change_in_the_largest_principal_value_percent": 41}}, "host_crystal": {"space_group": "P6_3/m", "primitive_cell_Å": ["0.0000 0.0000 -2.9061", "3.8027 -6.5865 0.0000", "-7.6055 0.0000 0.0000"], "supercell_matrix": [[0, 2, 1], [0, 1, -1], [-4, -1, 0]], "nearest_image_Å": 13.2}, "run_times": ["a rough start in PBEsol or PBEsol+U, an HSE06 relaxation, and the couplings in HSE06 and then in the three other methods, in VASP (168 atoms): 4,638 s on 16 vCPUs (Intel Xeon)."]}